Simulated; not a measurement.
{"title": "On InF₃(01-12), one In atom takes 1 DME", "sort": "ligand addition", "process": "A model of a step in thermal atomic layer etching. Materials and reagents are varied systematically, so this pair needn't be a known or workable etch.", "surface": "InF₃(01-12). The reacting atom is one of the top In atoms, chosen for its low coordination. It starts with 6 F as neighbours, of which no F is terminal.", "notation": "Each energy is that of its equation's right side less the left, so it's negative where energy is released. What isn't in square brackets is a gas. DME is 1,2-dimethoxyethane.", "series": [{"series": "On fluorides and fluorinated surfaces, a metal atom takes 1 DME", "what_changes": "the surface", "here": "InF₃(01-12)"}, {"series": "On InF₃(01-12), one In atom takes 1 of a neutral base", "what_changes": "the ligand", "here": "DME"}], "method": {"slab": "The slab was cut from the crystal, at r²SCAN+rVV10's lattice, as a stoichiometric and nonpolar one whose ending the learned potential PET-MAD chose. Both its sides were relaxed in r²SCAN+rVV10 before its lowest atoms were held. As it relaxed, the face rebuilt itself, so that its top octahedra share edges in pairs, and none has a terminal F. For this record DFT relaxed all but the 24 held atoms of the slab's 96 (In₂₄F₇₂), in a periodic cell of 11.46 by 11.74 Å at 61° (1.17 nm²) that is 30 Å high.", "dft": "Plane-wave PAW DFT in our DFT code, with a cutoff of 570 eV (around which the plane waves fade out), the Γ point alone, Gaussian smearing of 0.02 eV and a dipole correction. Each gas is one molecule in a box, at the same cutoff. Structures were converged on r²SCAN+rVV10's own forces, to 0.03 eV/Å unless a doubt says otherwise, by our optimiser, in which a learned potential only chooses the next point. Each energy is then a single point with a search for lower electronic states, magnetic ones included. The values in HSE06-D3(BJ), rev-vdW-DF2, RPBE and ωB97M-V are such single points on r²SCAN+rVV10's structures, and not those methods' own minima or saddles. RPBE has no dispersion term, so can put a state that dispersion binds, as it does a large adsorbed molecule, far too high.", "search": "Each changed surface was searched with the potential PET-MAD-S 1.6, learned from r²SCAN without spin, with D3(BJ) added, in 144 to 480 relaxations from random starts, short hot dynamics, ligands placed anew and hops of anions. Only forms in which every ligand is whole and bonded to the reacting atom, and no other metal atom has moved by over 1.6 Å, were counted. Those counts include a deeper search, from new starts and with more moves of anions, for the surface without its In atom and 3 F. The vacancy was also searched without the limit on moves, which found nothing over 0.1 eV below the given form. More starts were then made from these states' forms and their relatives' (with other ligands, or more or fewer, on this slab or a like one), and most were first relaxed and ranked with a second learned potential. Such a start led DFT to the given form of [the surface without its In atom and 3 F]. This record's counts and times leave out that ranking, and the starts that weren't kept. Molecules' shapes and spins were searched with the learned potential OrbMol-v2. DFT relaxed the lowest one or few of each, and its own lowest is given. A lower form may exist.", "crystal": "The bulk crystal is InF₃ in the space group R-3c, relaxed in r²SCAN+rVV10, with a 5×5×5 mesh of k-points."}, "known_errors": ["This sort of step hasn't been checked against measurements on surfaces.", "A search with twice the effort and another seed led DFT to a form of one of the changed surfaces over 0.1 eV lower in 11 of 46 repeated cases (by up to 1.33 eV). Those repeats were made without any deeper search. On halides, slabs with 1.5 to 2.1 times the atoms changed 12 cases' energies by 0.076 eV on average (2.1% of their mean size), and by at most 0.22. VASP, on the same structures and where it found the same total moments, changed 26 cases' energies by 0.035 eV on average (1.3% of their mean size), and by at most 0.18. A finer k-mesh changed 24 cases' energies by 0.007 eV on average (0.2% of their mean size), and by at most 0.08.", "With two or more ligands on the atom, one search alone can miss a far lower form. ", "Molecules and crystals passed our check of the changes between like cases, against measured or tabulated enthalpies, which include the vibrations that these energies lack. r²SCAN+rVV10's mean errors, with their shares of the enthalpies' mean size, were 0.17 eV (5%) for 19 sublimations of halides, 0.10 eV (9%) for 13 gaseous dimers and adducts, 0.31 eV (33%) for 9 gas reactions that each exchange two to four F for Cl (half of it from InF₃ alone) and 0.33 eV (35%) for 4 reactions that form gaseous acetylacetonates. In the first two groups its values mostly lie above the enthalpies. On r²SCAN+rVV10's structures the four shares were 4, 8, 50 and 52% in HSE06-D3(BJ); 11, 10, 39 and 46% in rev-vdW-DF2; 43, 42, 41 and 53% in RPBE; 4, 5, 35 and 24% in ωB97M-V.", "Energies are electronic ones, extrapolated to no smearing, with no zero-point, thermal or entropy terms and no spin–orbit coupling. They hold for this slab and coverage, and the slab's size wasn't varied for this case.", "These are differences between minima. No barrier was calculated, nor any decomposition of the ligands, and each gas is the one written molecule, though some would condense or form larger ones."], "values": [{"quantity": "energy to take up the last ligand", "definition": "[the starting surface] + DME → [the surface with 1 DME on its In atom]", "eV": {"r²SCAN+rVV10": -1.42, "HSE06-D3(BJ)": -1.11, "rev-vdW-DF2": -1.08, "RPBE": 0.25, "ωB97M-V": -1.39}, "agreement": "The 4 methods with dispersion agree on the sign, and span 0.34 eV, or 24% of r²SCAN+rVV10's value. RPBE, without dispersion, has the opposite sign to r²SCAN+rVV10."}, {"quantity": "energy for the atom to leave with its ligands", "definition": "[the surface with 1 DME on its In atom] → [the surface without its In atom and 3 F] + InF₃(DME)", "eV": {"r²SCAN+rVV10": 4.48, "HSE06-D3(BJ)": 3.96, "rev-vdW-DF2": 3.45, "RPBE": 1.36, "ωB97M-V": 4.32}, "agreement": "The 4 methods with dispersion agree on the sign, and span 1.03 eV, or 23% of r²SCAN+rVV10's value. RPBE, without dispersion, has the same sign as r²SCAN+rVV10."}, {"quantity": "energy for the atom to leave as its plain halide", "definition": "[the starting surface] → [the surface without its In atom and 3 F] + InF₃", "eV": {"r²SCAN+rVV10": 4.86, "HSE06-D3(BJ)": 4.41, "rev-vdW-DF2": 3.85, "RPBE": 2.49, "ωB97M-V": 4.68}, "agreement": "The 4 methods with dispersion agree on the sign, and span 1.01 eV, or 21% of r²SCAN+rVV10's value. RPBE, without dispersion, has the same sign as r²SCAN+rVV10."}, {"quantity": "energy of the whole removal from this site", "definition": "[the starting surface] + DME → [the surface without its In atom and 3 F] + InF₃(DME)", "eV": {"r²SCAN+rVV10": 3.06, "HSE06-D3(BJ)": 2.86, "rev-vdW-DF2": 2.37, "RPBE": 1.61, "ωB97M-V": 2.93}, "agreement": "The 4 methods with dispersion agree on the sign, and span 0.69 eV, or 23% of r²SCAN+rVV10's value. RPBE, without dispersion, has the same sign as r²SCAN+rVV10."}, {"quantity": "energy of the whole removal from the bulk crystal", "definition": "[one In atom's share of the bulk crystal] + DME → InF₃(DME)", "eV": {"r²SCAN+rVV10": 1.87, "HSE06-D3(BJ)": 1.77, "rev-vdW-DF2": 1.46, "RPBE": 1.07, "ωB97M-V": 1.76}, "agreement": "The 4 methods with dispersion agree on the sign, and span 0.41 eV, or 22% of r²SCAN+rVV10's value. RPBE, without dispersion, has the same sign as r²SCAN+rVV10."}], "states": {"about": "All of these are r²SCAN+rVV10's, unless a key names another method. An atom's number is its place in the cell, and a bonded neighbour is any atom within about 1.3 times the sum of the covalent radii. A slab's gap and edges are those of the whole thin slab at its k-points, surface states and underside included, so they aren't the material's own. Where a molecule has no bound empty level, its LUMO is a state of its box. The dipole is the whole cell's, and is positive where its positive end is on top. Numbers differ from state to state. Positions are those of the reacting atom, its ligands and their bonded neighbours, or of the atoms around a vacancy, with the vacuum along +z.", "each": [{"state": "the starting surface", "formula": "In₂₄F₇₂", "bonded_neighbours_Å": {"In22": "F41 2.08, F42 2.08, F74 2.09, F86 2.09, F88 2.10, F91 2.13"}, "bonds_that_tie_it_to_the_surface_Å": {"In22": [2.08, 2.08, 2.09, 2.09, 2.1, 2.13]}, "bader_charges_e": {"In22": 2.23}, "gap_eV": {"r²SCAN+rVV10": 4.75, "HSE06-D3(BJ)": 6.19}, "band_edges_from_the_vacuum_eV": {"r²SCAN+rVV10": {"highest_filled": -9.62, "lowest_empty": -4.87}, "HSE06-D3(BJ)": {"highest_filled": -10.73, "lowest_empty": -4.55}}, "dipole_e_Å": -0.01, "positions_Å": "In22 2.01 -0.08 14.93; F41 0.46 1.10 15.64; F42 1.37 0.62 13.08; F74 3.32 1.38 15.64; F86 3.42 -1.03 13.72; F88 0.45 -1.48 14.90; F91 3.22 -1.28 16.20"}, {"state": "the surface with 1 DME on its In atom", "formula": "In₂₄C₄H₁₀O₂F₇₂", "other_starts_relaxed_by_dft_lie_higher_by_eV": [0.02, 0.16, 0.22], "bonded_neighbours_Å": {"In22": "F88 2.08, F74 2.09, F86 2.10, F41 2.10, F42 2.14, F91 2.23, O97 2.43"}, "bonds_that_tie_it_to_the_surface_Å": {"In22": [2.08, 2.09, 2.1, 2.1, 2.14, 2.23]}, "ligands'_bonds_to_metal_atoms_Å": ["DME: O97–In22 2.43, O101–In23 2.31"], "rise_from_its_starting_place_Å": 0.15, "bader_charges_e": {"In22": 2.23, "O97": -1.12, "O101": -1.13, "sum over the ligands": 0.14}, "gap_eV": {"r²SCAN+rVV10": 3.46, "HSE06-D3(BJ)": 4.66}, "band_edges_from_the_vacuum_eV": {"r²SCAN+rVV10": {"highest_filled": -6.81, "lowest_empty": -3.36}, "HSE06-D3(BJ)": {"highest_filled": -7.68, "lowest_empty": -3.01}}, "dipole_e_Å": 0.95, "positions_Å": "In22 2.00 -0.19 15.08; In23 -1.38 -2.51 15.07; F41 0.36 1.06 15.48; F42 1.45 0.55 13.15; F74 3.32 1.33 15.66; F86 3.34 -1.13 13.77; F88 0.53 -1.63 14.83; F91 3.48 -1.38 16.24; O97 1.32 -0.28 17.41; C98 1.68 0.91 18.12; C99 1.37 -1.42 18.26; C100 0.76 -2.61 17.56; O101 -0.63 -2.43 17.25; C102 -1.50 -2.60 18.38; H103 2.72 0.87 18.44; H104 1.03 1.02 19.00; H105 1.52 1.75 17.45; H106 2.41 -1.66 18.51; H107 0.84 -1.18 19.19; H108 1.27 -2.79 16.62; H109 0.88 -3.50 18.20; H110 -1.24 -3.52 18.90; H111 -1.41 -1.74 19.05; H112 -2.51 -2.65 17.99"}, {"state": "DME", "formula": "C₄H₁₀O₂", "bader_charges_e": {"O5": -1.12}}, {"state": "the surface without its In atom and 3 F", "formula": "In₂₃F₆₉", "other_starts_relaxed_by_dft_lie_higher_by_eV": [0.22, 0.49, 0.71, 0.75], "bonded_neighbours_Å": {"F41": "In21 2.05, In8 2.10", "In21": "F40 1.93, F34 2.05, F41 2.05, F81 2.09, F69 2.09", "F40": "In21 1.93", "F84": "In9 2.07, In23 2.17", "F72": "In20 2.10, In17 2.14", "In23": "F59 2.07, F75 2.09, F68 2.10, F87 2.10, F74 2.15, F84 2.17", "F87": "In23 2.10, In9 2.14", "In9": "F84 2.07, F77 2.09, F82 2.10, F88 2.10, F43 2.10, F87 2.14"}, "gap_eV": {"r²SCAN+rVV10": 3.93, "HSE06-D3(BJ)": 5.39}, "dipole_e_Å": -0.36, "positions_Å": "In9 -5.19 -0.58 14.92; In21 -0.12 1.24 14.42; In23 -7.16 -3.26 14.96; F40 -0.06 1.31 16.34; F41 1.30 0.51 13.12; F72 3.00 3.24 15.85; F84 -6.94 -1.30 14.07; F87 -6.02 -2.05 16.24"}, {"state": "InF₃(DME)", "formula": "InC₄H₁₀O₂F₃", "other_starts_relaxed_by_dft_lie_higher_by_eV": [0.07], "bonded_neighbours_Å": {"In1": "F4 1.96, F2 1.96, F3 1.97, O5 2.30, O9 2.34"}, "bader_charges_e": {"In1": 2.09, "F2": -0.74, "F3": -0.75, "F4": -0.74, "O5": -1.14, "O9": -1.12}, "homo_lumo_gap_eV": {"r²SCAN+rVV10": 5.88, "HSE06-D3(BJ)": 7.06}, "positions_Å": "In1 7.40 8.77 8.91; F2 6.27 9.47 10.36; F3 8.79 9.98 8.22; F4 6.22 7.91 7.60; O5 8.65 7.97 10.67; C6 8.19 7.94 12.03; C7 9.69 7.04 10.39; C8 10.07 7.22 8.95; O9 8.86 7.09 8.20; C10 9.07 7.16 6.78; H11 7.38 8.66 12.09; H12 7.84 6.94 12.28; H13 9.01 8.22 12.69; H14 9.33 6.03 10.58; H15 10.55 7.25 11.04; H16 10.51 8.21 8.77; H17 10.78 6.44 8.65; H18 9.54 8.11 6.53; H19 8.09 7.09 6.33; H20 9.71 6.32 6.47"}, {"state": "InF₃", "formula": "InF₃", "bonded_neighbours_Å": {"In1": "F4 1.92, F3 1.92, F2 1.92"}, "bader_charges_e": {"In1": 2.05, "F4": -0.68}}]}, "run_times": ["r²SCAN+rVV10 relaxation in our DFT code, with the learned potential PET-MAD choosing the steps, 15 runs (92 to 112 atoms): 27 to 160 s each on 16 vCPUs (AMD EPYC, AMD EPYC 9755, Intel Xeon).", "r²SCAN+rVV10 single point in our DFT code, with a search for lower electronic states, 15 runs (92 to 112 atoms): 34 to 287 s each on 16 vCPUs (AMD EPYC, AMD EPYC 9755, Intel Xeon, Intel Xeon 6975P-C).", "search for low forms with the learned potential PET-MAD and D3(BJ), 5 runs (92 to 112 atoms): 1,299 to 2,732 s each on 16 vCPUs (AMD EPYC).", "search for low forms with the learned potential PET-MAD and D3(BJ) (96 atoms): 1,426 s on 32 vCPUs (AMD EPYC).", "rev-vdW-DF2 single point in our DFT code, with a search for lower electronic states, 4 runs (92 to 112 atoms): 29 to 95 s each on 16 vCPUs (AMD EPYC, AMD EPYC 9755, AMD EPYC 9845).", "RPBE single point in our DFT code, with a search for lower electronic states, 4 runs (92 to 112 atoms): 19 to 61 s each on 16 vCPUs (AMD EPYC, AMD EPYC 9755).", "HSE06-D3(BJ) single point in our DFT code, with a search for lower electronic states, 2 runs (92 to 96 atoms): 15 s each on one H200.", "ωB97M-V single point in our DFT code, with a search for lower electronic states, 2 runs (92 to 96 atoms): 20 to 52 s each on one H200.", "HSE06-D3(BJ) single point in our DFT code, with a search for lower electronic states, 2 runs (92 to 112 atoms): 12 to 15 s each on one H100.", "ωB97M-V single point in our DFT code, with a search for lower electronic states, 2 runs (92 to 112 atoms): 25 to 35 s each on one H100.", "search for a molecule's low forms with the learned potential OrbMol-v2, 3 runs (4 to 20 atoms): 20 to 64 s each on 8 vCPUs (AMD EPYC, Intel Xeon).", "r²SCAN+rVV10 relaxation of a molecule in our DFT code, with the learned potential OrbMol-v2 choosing the steps, 4 runs (4 to 20 atoms): 20 to 60 s each on 16 vCPUs (AMD EPYC, Intel Xeon).", "r²SCAN+rVV10 single point of a molecule in our DFT code, with a search for lower electronic states, 2 runs (4 to 16 atoms): 34 to 47 s each on 8 vCPUs (AMD EPYC).", "rev-vdW-DF2 single point of a molecule in our DFT code, with a search for lower electronic states, 2 runs (4 to 16 atoms): 21 to 30 s each on 8 vCPUs (AMD EPYC).", "RPBE single point of a molecule in our DFT code, with a search for lower electronic states, 2 runs (4 to 16 atoms): 11 to 15 s each on 8 vCPUs (AMD EPYC).", "HSE06-D3(BJ) single point of a molecule in our DFT code, with a search for lower electronic states (16 atoms): 13 s on one H200.", "ωB97M-V single point of a molecule in our DFT code, with a search for lower electronic states (16 atoms): 20 s on one H200.", "r²SCAN+rVV10 single point of a molecule in our DFT code, with a search for lower electronic states, 2 runs (20 atoms): 34 to 37 s each on 16 vCPUs (AMD EPYC).", "rev-vdW-DF2 single point of a molecule in our DFT code, with a search for lower electronic states (20 atoms): 45 s on 16 vCPUs (Intel Xeon Platinum 8488C).", "RPBE single point of a molecule in our DFT code, with a search for lower electronic states (20 atoms): 21 s on 16 vCPUs (Intel Xeon).", "HSE06-D3(BJ) single point of a molecule in our DFT code, with a search for lower electronic states (20 atoms): 91 s on 16 vCPUs (Intel Xeon).", "ωB97M-V single point of a molecule in our DFT code, with a search for lower electronic states (20 atoms): 405 s on 16 vCPUs (Intel Xeon).", "HSE06-D3(BJ) single point of a molecule in our DFT code, with a search for lower electronic states (4 atoms): 23 s on 8 vCPUs (AMD EPYC).", "ωB97M-V single point of a molecule in our DFT code, with a search for lower electronic states (4 atoms): 58 s on 8 vCPUs (AMD EPYC).", "r²SCAN+rVV10 single point of the bulk crystal in our DFT code, with a search for lower electronic states (8 atoms): 4 s on 16 vCPUs (AMD EPYC).", "rev-vdW-DF2 single point of the bulk crystal in our DFT code, with a search for lower electronic states (8 atoms): 5 s on 16 vCPUs (AMD EPYC).", "RPBE single point of the bulk crystal in our DFT code, with a search for lower electronic states (8 atoms): 4 s on 16 vCPUs (AMD EPYC).", "HSE06-D3(BJ) single point of the bulk crystal in our DFT code, with a search for lower electronic states (8 atoms): 83 s on 16 vCPUs (AMD EPYC).", "ωB97M-V single point of the bulk crystal in our DFT code, with a search for lower electronic states (8 atoms): 22 s on one H200."]}